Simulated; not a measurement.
{"formula": "PdRh3Te8", "space_group": "C2/m", "property": "electric field gradients and quadrupole couplings", "method": {"name": "r²SCAN+rVV10", "program": "our DFT code", "known_error": "In our tests on 74 crystals, 83 quadrupole couplings of various elements lay typically 10% from the measured ones, and within 25% four times in five, though small ones can be far off."}, "notes": ["The gradients are for atoms at rest. Vzz is the tensor's principal value of largest size. A coupling is the size of eQVzz/h, for the isotope's tabulated quadrupole moment Q (Stone, IAEA, INDC(NDS)-0833, 2021). A site's number counts its element's sites in the structure's order.", "Spin–orbit coupling is left out, which can move the gradients at and beside Te. In our tests it moved some heavy elements' by next to nothing, and Bi's in Bi₂Se₃ by over half.", "The gradient at Pd is what is left of large parts that cancel. In our repeats of gradients over 0.3 × 10²¹ V/m² that passed our other checks, our DFT code's and VASP's sizes differed by over a quarter at 3 of 36 sites of Pd and 12 of 55 of Pt."], "structure": {"cell": {"a": 10.654, "b": 7.932, "c": 8.659, "beta": 127.54}, "sites": [["Pd", "2a", 0, 0, 0], ["Rh", "2b", 0, 0.5, 0], ["Rh", "4f", 0.25, 0.25, 0.5], ["Te", "4i", 0.0429, 0, 0.3424], ["Te", "4i", 0.4591, 0, 0.6643], ["Te", "8j", 0.2108, 0.2541, 0.1677]], "relaxed_in": "r²SCAN+rVV10", "starting_structure": "a calculated one from the Alexandria database"}, "values": {"sites": {"Pd": {"Vzz_1e21_V_per_m2": 2.01, "asymmetry": 0.67, "Vzz_axis": "at 69° to its shortest bond (to Te)", "isotope": "105Pd", "quadrupole_coupling_size_MHz": 32.1, "highest_NQR_line_MHz": 8.96}, "Rh1": {"Vzz_1e21_V_per_m2": 2.72, "asymmetry": 0.29}, "Rh2": {"Vzz_1e21_V_per_m2": 2.49, "asymmetry": 0.33}, "Te1": {"Vzz_1e21_V_per_m2": 15.3, "asymmetry": 0.33}, "Te2": {"Vzz_1e21_V_per_m2": 8.19, "asymmetry": 0.25}, "Te3": {"Vzz_1e21_V_per_m2": 11.9, "asymmetry": 0.27}}}, "ground_state": {"method": "r²SCAN+rVV10", "program": "our DFT code", "energy_above_hull_meV_per_atom": 18, "magnetic_order": "none"}, "notes_on_the_results": {"notes": ["By Löwdin's projections, Pd's d orbitals hold 9.17 electrons, and dxy + dx²−y² − (dxz + dyz)/2 − dz² is −0.03, with z along the axis of Vzz. These counts move charge from anions to cations, so they compare only between sites with like neighbours, and to about 0.03 electron. A positive imbalance makes Vzz more positive, but uneven p orbitals, which aren't counted, often outweigh it.", "At Rh1, Rh2, Te1, Te2 and Te3, a coarser mesh of k-points may change the gradient by up to a quarter, or by 0.04 × 10²¹ V/m² where it is small."]}, "run_times": {"this_property": ["Our DFT code, r²SCAN+rVV10 single point with electric field gradients, 2 runs (12 atoms): 19 s (320 k-points) and 30 s (640 k-points) on 16 vCPUs (AMD EPYC).", "Our DFT code, r²SCAN+rVV10 single point (12 atoms, 320 k-points): 28 s on 16 vCPUs (AMD EPYC).", "Together these used 21 vCPU-minutes."]}}